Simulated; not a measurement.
{"formula": "Zr2TaAu", "space_group": "Pmmm", "property": "Mössbauer parameters", "of": {"nucleus": "197Au"}, "method": {"name": "r²SCAN", "program": "dft", "known_error": "Those of linear gold(I) were 11 to 38% too small, and those of square-planar gold(III) up to 1.9 mm/s off, most of all where the measured one is near zero."}, "notes": ["Spin–orbit coupling is left out, which can move the gradients at and beside Ta and Au. In our tests it moved some heavy elements' by next to nothing, and Bi's in Bi₂Se₃ by over half.", "The line was fitted to shifts from −1.47 to +2.45 mm/s, so one outside that range may be further off."], "values": {"sites": {"Au": {"isomer_shift_mm_per_s": null, "quadrupole_splitting_mm_per_s": -2.6, "Vzz_1e21_V_per_m2": -23.4, "asymmetry": 0.54, "Vzz_axis": "along c"}}}, "structure": {"cell": {"a": 3.243, "b": 3.561, "c": 6.95}, "sites": [["Zr", "2q", 0, 0, 0.2467], ["Ta", "1f", 0.5, 0.5, 0], ["Au", "1h", 0.5, 0.5, 0.5]], "relaxed_in": "r²SCAN", "starting_structure": "a calculated one from the Alexandria database"}, "ground_state": {"method": "r²SCAN", "program": "dft", "energy_above_hull_meV_per_atom": 87, "magnetic_order": "none"}, "notes_on_the_results": {"notes": ["The parameters are for atoms at rest. Velocities are for the γ ray of 77.3 keV. The splitting has the sign of eQVzz, for the ground level's tabulated quadrupole moment Q of +547 mb (Stone, IAEA, INDC(NDS)-0833, 2021).", "At Au the isomer shift comes out as +5.58 mm/s.", "By Löwdin's projections in the DFT code, Au's d orbitals hold 9.55 electrons, and dxy + dx²−y² − (dxz + dyz)/2 − dz² is +0.02, with z along the axis of Vzz. These counts move charge from anions to cations, so they compare only between sites with like neighbours, and to about 0.03 electron. A positive imbalance makes Vzz more positive, but uneven p orbitals, which aren't counted, often outweigh it.", "The isomer shift is against a source in Pt, from the density at the nucleus by a straight line that is fitted to the measured shifts of 12 sites. It misses those by nearly a fifth of their range, so the shift isn't given as a value."]}, "run_times": {"this_property": ["r²SCAN single point with electric field gradients (4 atoms, 11,968 k-points): 3.6 min on 4 vCPUs (Intel Xeon).", "r²SCAN single point with electric field gradients on a coarser k-mesh as a check (4 atoms, 4,896 k-points): 1.8 min on 4 vCPUs (Intel Xeon).", "r²SCAN single point (4 atoms, 2,548 k-points): 29 s on 4 vCPUs (AMD EPYC).", "Together these used 24 vCPU-minutes."]}}